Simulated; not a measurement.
{"material": "amorphous SiO₂/largely crystalline HfO₂ with an oxide layer of C", "family": "dipole layers between amorphous silica and largely crystalline hafnia", "design": {"dopant": "C", "codopant": null, "share": 50}, "added_cations_1e14_per_cm2": {"C": 7.26}, "method": "Learned potentials made this structure. NEP89 quenched the two films, and PET-MAD relaxed them, and then, with every mass set to 25 u, melted the middle of the stack at 5000 K, held it at 3200 K for 4.5 ps, cooled it to 1400 K in 9 ps and then to 100 K, and relaxed it. r²SCAN at 500 eV (PAW, Γ point, dipole correction) then relaxed it for up to 12 steps, towards 0.12 eV/Å. Atoms tagged 0 stayed where the potentials put them, and those tagged 2 moved as one body. The undoped stacks' and crystalline oxides' values were calculated beforehand in the DFT code, with the same PAW files. A threshold shift is the vacuum step of a blank, which is the same stack with a layer of HfO₂, less this stack's. In trials with C alone, no chain of bonds joined the silica to the hafnia in 12 of 16 cells. The shift of such a cell is that of two separate faces with the oxide between them, and not of a bonded gate stack. About half of the carbon was free CO₂.", "check_against_measurements": "This method missed its check: for six elements, differences between mean shifts were 0.32 V off, where 0.25 was allowed and predicting no change gives 0.44. That supports a large change's direction, and not its size. The other quantities are unchecked. No measured shift was compared for C.", "limits": "There is no silicon channel, gate metal or fixed charge, and the layer was put at the interface by hand. The potentials have no explicit long-range electrostatics. PET-MAD's energies favour large dipoles more than r²SCAN's do, so it probably exaggerates differences between layers. The slab's free faces can set its gap. The melt's height is fixed by an assumed volume for each oxide, which the added thickness mostly repeats.", "note": "This is one small glass. Its step scatters from glass to glass by 0.6 to 1.2 V, depending on the layer, so only the mean of many is a prediction. A state's shares are as the DFT code divides it among the atoms, and another division would give other shares.", "zero_of_the_shifts": "The blank only adds HfO₂ to HfO₂, which should shift nothing, yet its vacuum step lies 0.26 ± 0.05 V from that of the stack with no layer, for an unknown cause. So the zero of these shifts is unsure by about that much, and those from the blank were mostly more negative than the measured ones.", "r2SCAN": {"vacuum_step_hafnia_less_silica_eV": -4.135, "slab_gap_eV": 0.299, "highest_filled_state_shares": {"O": 0.94, "Si": 0.06, "Hf": 0.0, "C": 0.0}, "lowest_empty_state_shares": {"O": 0.41, "Si": 0.0, "Hf": 0.59, "C": 0.0}, "threshold_shift_V": 2.635, "largest_force_left_eV_per_angstrom": 1.733, "dopants": {"C": {"effective_coordination_number": 2.1, "oxygen_bond_angstrom": 1.18, "share_of_its_oxygens_on_Si": 0.06, "share_of_its_oxygens_on_Hf": 0.29}}, "Si_O_Si_bridges": 47, "oxygens_on_one_Si": 2, "O_O_bonds": 0}, "structure_from_the_learned_potentials": {"cell_angstrom": [10.5, 10.5, 30.0], "elements": "O Si O O O O Si O O O Si O O O Si O O Si O Si O Si O O O Si O Si Si O Si Si O O O O Si O O O O O Si O O O O O Si Si Si Si O O O O O O O O Si O O Si Si Si O O Si O Si O O Hf O Hf Hf Hf Hf O Hf O Hf Hf O O Hf O Hf O Hf O Hf O O Hf O O O Hf O Hf O O O O O O O O O O Hf O O O O O O O O O O O Hf Hf Hf O Hf O O Hf O O O O Hf O Hf O Hf O O O C O O O O O C O C C O O O O O O C C O C C O O O", "tags": "010100001001101001000101011101000010001111011110110101011011111010010011112211221221121212112222111112212221122121222111122212211112121112222121111111111111111111111111", "positions_angstrom": [[2.121, 7.28, 5.088], [6.591, 9.224, 9.667], [10.264, 1.556, 7.823], [4.99, 2.764, 13.17], [2.691, 8.242, 7.577], [8.355, 8.876, 6.642], [4.831, 10.38, 5.971], [0.05, 10.174, 5.862], [8.129, 2.222, 11.235], [6.27, 8.581, 8.21], [0.687, 0.964, 6.599], [2.473, 9.263, 11.156], [1.52, 2.5, 9.729], [10.127, 7.461, 5.459], [1.383, 8.064, 11.183], [0.096, 8.623, 7.875], [5.405, 4.219, 6.238], [5.257, 5.523, 10.049], [1.073, 3.748, 7.428], [0.381, 2.865, 8.582], [3.674, 9.359, 5.393], [9.239, 3.387, 10.987], [3.021, 3.514, 5.564], [7.906, 8.39, 10.2], [0.8, 4.905, 5.104], [5.198, 4.224, 12.513], [6.552, 5.028, 12.961], [3.824, 1.628, 13.163], [0.868, 6.426, 5.671], [5.188, 4.091, 10.867], [1.425, 3.586, 5.852], [3.498, 0.993, 8.194], [4.831, 1.484, 5.497], [4.603, 10.494, 7.564], [7.104, 0.269, 9.795], [6.742, 6.724, 6.48], [9.913, 8.779, 6.412], [4.023, 2.496, 7.796], [3.535, 0.677, 9.772], [2.081, 4.516, 11.19], [8.32, 10.058, 12.084], [8.703, 4.822, 11.497], [6.857, 8.356, 6.724], [3.915, 6.31, 10.52], [1.992, 6.944, 12.21], [9.681, 3.582, 9.418], [6.602, 6.206, 10.62], [1.055, 6.288, 7.29], [2.956, 5.744, 11.711], [7.529, 5.842, 11.906], [1.317, 7.613, 8.18], [8.73, 8.535, 11.602], [0.813, 2.128, 5.449], [10.358, 8.401, 11.59], [2.126, 0.716, 7.342], [4.249, 0.316, 12.324], [2.495, 2.199, 12.4], [6.137, 9.443, 5.728], [9.839, 0.463, 10.19], [1.368, 7.327, 9.74], [3.872, 10.068, 10.916], [0.062, 3.008, 11.866], [3.925, 5.186, 12.907], [5.452, 5.758, 6.851], [8.384, 0.652, 10.778], [3.242, 7.932, 6.06], [4.287, 6.706, 6.244], [5.159, 9.157, 10.489], [4.372, 2.923, 6.253], [5.309, 5.519, 8.458], [1.577, 2.987, 11.293], [8.163, 7.24, 12.477], [4.529, 2.062, 20.354], [7.792, 5.894, 19.686], [2.551, 3.41, 22.891], [4.302, 4.825, 23.377], [4.305, 5.886, 19.678], [9.54, 3.152, 20.721], [4.301, 10.072, 23.39], [6.056, 5.937, 23.097], [5.992, 8.561, 20.738], [9.55, 3.407, 22.895], [0.801, 4.822, 23.377], [2.575, 8.43, 20.773], [2.591, 4.556, 19.308], [2.551, 0.685, 23.094], [9.573, 8.359, 20.808], [4.3, 8.698, 24.862], [0.776, 0.577, 19.626], [7.797, 3.449, 24.85], [4.058, 0.503, 19.068], [0.752, 5.568, 17.314], [9.552, 2.156, 24.479], [2.551, 8.659, 22.907], [4.298, 3.453, 24.848], [0.802, 10.07, 23.39], [9.6, 1.716, 19.185], [7.766, 7.322, 21.082], [2.394, 1.758, 19.162], [0.811, 5.82, 19.602], [3.628, 1.114, 14.774], [7.803, 4.822, 23.38], [0.801, 6.257, 24.908], [7.805, 9.836, 21.178], [4.302, 1.014, 24.907], [6.048, 3.412, 22.893], [6.049, 8.66, 22.907], [0.803, 4.539, 21.192], [7.812, 4.572, 21.259], [0.802, 1.012, 24.909], [0.804, 3.451, 24.848], [9.598, 9.719, 19.312], [2.552, 7.404, 24.486], [4.294, 4.533, 21.251], [7.807, 6.256, 24.911], [9.551, 0.679, 23.099], [6.054, 0.685, 23.097], [0.818, 7.264, 21.033], [9.496, 4.537, 19.304], [7.058, 1.945, 17.748], [0.788, 2.039, 21.05], [9.553, 5.935, 23.093], [9.55, 8.656, 22.906], [4.301, 6.258, 24.906], [6.038, 3.296, 20.822], [7.8, 10.07, 23.392], [6.052, 2.16, 24.478], [9.518, 6.983, 19.252], [2.564, 3.14, 20.692], [7.627, 2.047, 20.662], [10.026, 0.43, 14.502], [2.552, 2.161, 24.476], [4.254, 9.811, 21.115], [2.55, 5.937, 23.092], [0.828, 9.8, 21.239], [2.474, 9.743, 19.188], [7.949, 0.432, 19.466], [7.802, 1.011, 24.912], [9.553, 7.403, 24.486], [0.802, 8.698, 24.862], [6.053, 7.406, 24.488], [4.324, 7.278, 21.11], [7.797, 8.697, 24.864], [6.034, 10.138, 19.235], [0.673, 4.677, 16.559], [6.491, 8.84, 14.544], [9.359, 8.263, 16.33], [7.994, 1.542, 14.562], [3.787, 7.607, 14.674], [0.575, 3.794, 15.837], [1.328, 10.039, 16.594], [6.44, 6.987, 15.938], [7.507, 2.852, 17.16], [8.702, 9.109, 16.743], [1.848, 6.378, 14.964], [1.828, 9.2, 15.999], [6.031, 7.099, 19.243], [4.285, 2.795, 16.152], [0.78, 0.364, 17.218], [7.963, 3.755, 16.624], [2.818, 6.989, 14.798], [9.009, 0.989, 14.487], [4.031, 0.725, 16.984], [6.438, 7.897, 15.214], [4.01, 1.63, 15.996], [6.072, 4.587, 19.29], [2.603, 7.003, 19.247], [8.03, 9.974, 17.145]]}, "structure_after_r2SCAN": {"cell_angstrom": [10.5, 10.5, 30.0], "elements": "O Si O O O O Si O O O Si O O O Si O O Si O Si O Si O O O Si O Si Si O Si Si O O O O Si O O O O O Si O O O O O Si Si Si Si O O O O O O O O Si O O Si Si Si O O Si O Si O O Hf O Hf Hf Hf Hf O Hf O Hf Hf O O Hf O Hf O Hf O Hf O O Hf O O O Hf O Hf O O O O O O O O O O Hf O O O O O O O O O O O Hf Hf Hf O Hf O O Hf O O O O Hf O Hf O Hf O O O C O O O O O C O C C O O O O O O C C O C C O O O", "tags": "010100001001101001000101011101000010001111011110110101011011111010010011112211221221121212112222111112212221122121222111122212211112121112222121111111111111111111111111", "positions_angstrom": [[2.121, 7.28, 5.088], [6.63, 9.254, 9.644], [10.264, 1.556, 7.823], [5.012, 2.832, 13.128], [2.691, 8.242, 7.577], [8.355, 8.876, 6.642], [4.831, 10.38, 5.971], [0.05, 10.174, 5.862], [8.053, 2.275, 11.301], [6.27, 8.581, 8.21], [0.687, 0.964, 6.599], [2.527, 9.267, 11.2], [1.547, 2.567, 9.698], [10.127, 7.461, 5.459], [1.401, 8.103, 11.201], [0.096, 8.623, 7.875], [5.405, 4.219, 6.238], [5.253, 5.597, 10.034], [1.073, 3.748, 7.428], [0.381, 2.865, 8.582], [3.674, 9.359, 5.393], [9.199, 3.383, 10.966], [3.021, 3.514, 5.564], [7.951, 8.419, 10.175], [0.8, 4.905, 5.104], [5.219, 4.302, 12.483], [6.565, 5.113, 12.965], [3.842, 1.717, 12.936], [0.868, 6.426, 5.671], [5.2, 4.167, 10.856], [1.425, 3.586, 5.852], [3.498, 0.993, 8.194], [4.831, 1.484, 5.497], [4.603, 10.494, 7.564], [7.136, 0.291, 9.805], [6.742, 6.724, 6.48], [9.913, 8.779, 6.412], [4.023, 2.496, 7.796], [3.518, 0.671, 9.76], [2.052, 4.62, 11.165], [8.293, 10.06, 12.101], [8.683, 4.853, 11.452], [6.857, 8.356, 6.724], [3.918, 6.38, 10.531], [1.996, 6.994, 12.269], [9.673, 3.591, 9.412], [6.587, 6.29, 10.618], [1.055, 6.288, 7.29], [2.952, 5.812, 11.71], [7.547, 5.898, 11.863], [1.317, 7.613, 8.18], [8.752, 8.578, 11.581], [0.813, 2.128, 5.449], [10.38, 8.447, 11.606], [2.126, 0.716, 7.342], [4.344, 0.391, 12.206], [2.523, 2.303, 12.253], [6.137, 9.443, 5.728], [9.876, 0.698, 10.318], [1.384, 7.363, 9.759], [3.91, 10.057, 10.863], [0.055, 3.112, 11.859], [3.935, 5.242, 12.9], [5.452, 5.758, 6.851], [8.407, 0.715, 10.804], [3.242, 7.932, 6.06], [4.287, 6.706, 6.244], [5.195, 9.148, 10.466], [4.372, 2.923, 6.253], [5.309, 5.519, 8.458], [1.549, 3.089, 11.225], [8.206, 7.27, 12.46], [3.684, 2.089, 19.732], [6.949, 5.894, 18.774], [1.714, 3.425, 22.082], [3.464, 4.839, 22.567], [3.442, 5.883, 18.829], [8.696, 3.166, 19.895], [3.464, 10.086, 22.581], [5.218, 5.951, 22.287], [5.18, 8.519, 19.935], [8.713, 3.421, 22.086], [-0.036, 4.836, 22.567], [1.714, 8.4, 19.978], [1.72, 4.545, 18.482], [1.714, 0.699, 22.285], [8.726, 8.37, 19.987], [3.463, 8.712, 24.053], [-0.035, 0.587, 18.834], [6.96, 3.464, 24.04], [3.289, 0.49, 18.508], [-0.144, 5.688, 16.451], [8.715, 2.17, 23.669], [1.713, 8.673, 22.097], [3.46, 3.467, 24.038], [-0.035, 10.085, 22.581], [8.786, 1.717, 18.386], [6.908, 7.332, 20.204], [1.603, 1.735, 18.447], [-0.047, 5.825, 18.771], [3.439, 1.177, 14.462], [6.966, 4.837, 22.571], [-0.037, 6.271, 24.098], [7.018, 9.85, 20.394], [3.464, 1.028, 24.098], [5.211, 3.427, 22.083], [5.211, 8.674, 22.098], [-0.053, 4.558, 20.386], [6.98, 4.596, 20.423], [-0.036, 1.027, 24.099], [-0.033, 3.465, 24.038], [8.773, 9.721, 18.476], [1.714, 7.418, 23.677], [3.45, 4.582, 20.435], [6.969, 6.271, 24.101], [8.714, 0.694, 22.29], [5.216, 0.699, 22.287], [-0.032, 7.264, 20.227], [8.677, 4.536, 18.46], [6.145, 1.946, 17.082], [-0.06, 2.057, 20.255], [8.715, 5.949, 22.283], [8.712, 8.67, 22.096], [3.464, 6.272, 24.097], [5.217, 3.34, 20.01], [6.962, 10.084, 22.583], [5.214, 2.175, 23.668], [8.696, 7.006, 18.442], [1.72, 3.16, 19.894], [6.79, 2.058, 19.848], [10.923, 0.682, 13.499], [1.715, 2.175, 23.667], [3.437, 9.808, 20.39], [1.713, 5.951, 22.282], [-0.028, 9.809, 20.443], [1.674, 9.726, 18.463], [7.131, 0.441, 18.656], [6.964, 1.026, 24.103], [8.716, 7.417, 23.677], [-0.036, 8.712, 24.053], [5.216, 7.42, 23.678], [3.48, 7.287, 20.275], [6.959, 8.711, 24.054], [5.244, 10.059, 18.504], [0.037, 4.824, 15.658], [6.702, 7.663, 14.744], [9.007, 8.88, 15.329], [8.906, 1.604, 14.272], [3.984, 7.599, 14.774], [0.181, 3.991, 14.876], [0.913, 9.999, 15.926], [7.015, 6.051, 16.42], [6.45, 2.715, 16.229], [8.202, 9.563, 15.784], [2.482, 6.012, 15.538], [1.547, 9.19, 15.434], [5.144, 7.115, 18.407], [3.843, 2.883, 15.883], [0.223, 0.319, 16.426], [6.799, 3.458, 15.413], [3.219, 6.803, 15.11], [9.904, 1.158, 13.831], [3.508, 0.801, 16.6], [6.827, 6.85, 15.552], [3.599, 1.717, 15.643], [5.212, 4.596, 18.473], [1.736, 7.0, 18.441], [7.346, 10.228, 16.238]]}, "run_times": ["melt and quench of 2 cells with the learned potential PET-MAD, 64 runs (168 atoms): 2,936 to 5,599 s each on 4 vCPUs (AMD EPYC).", "r²SCAN relaxation, 125 runs (168 atoms): 223 to 1,000 s each on 16 vCPUs (AMD EPYC, Intel Xeon).", "HSE06 single point, 3 runs (168 atoms): 396 to 629 s each on 16 vCPUs (AMD EPYC).", "r²SCAN relaxation (168 atoms): 431 s on 16 vCPUs (AMD EPYC)."]}